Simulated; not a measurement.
{"formula": "Pd6PtCu5", "space_group": "P2/m", "property": "Bader charges", "method": {"name": "r²SCAN, with Bader's analysis of the density", "program": "our DFT code", "known_error": "In our tests on over 100 crystals, our DFT code's and VASP's mean charges of an element differed by 0.01 e in the median, and by about 0.3 e at most, in perchlorates, where our DFT code's match a calculation with all the electrons."}, "notes": ["A Bader charge is not an oxidation state: in a salt it's usually smaller, and in an alloy it also counts how the atoms share the space.", "Our own script averages the atoms' charges, and gives any maximum of the density on a bond between two like atoms of a non-metal or metalloid to those atoms.", "Electrons between the atoms, as in an electride, count as an atom's unless the density has a maximum there.", "The values leave out spin–orbit coupling."], "values": {"mean_charges_e": {"Pd": -0.17, "Pt": -0.34, "Cu": 0.28}, "mean_basin_volumes_Å3": {"Pd": 15.2, "Pt": 16.8, "Cu": 11.1}}, "structure": {"cell": {"a": 4.587, "b": 5.433, "c": 6.565, "beta": 92.4}, "sites": [["Pd", "2i", 0, 0.2543, 0], ["Pd", "4o", 0.3194, 0.2521, 0.6595], ["Pt", "1d", 0.5, 0, 0], ["Cu", "1e", 0.5, 0.5, 0], ["Cu", "2m", 0.177, 0, 0.3307], ["Cu", "2n", 0.1759, 0.5, 0.3303]], "relaxed_in": "r²SCAN", "starting_structure": "a calculated one from the Alexandria database"}, "ground_state": {"method": "r²SCAN", "program": "our DFT code", "energy_above_hull_meV_per_atom": 20, "magnetic_order": "none"}, "run_times": {"this_property": ["Our DFT code, r²SCAN single point with Bader charges (12 atoms, 560 k-points): 33 s on 16 vCPUs (AMD EPYC)."]}}